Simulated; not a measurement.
{"property": "energy of a planar fault", "host": "SiC", "host_structure": "wurtzite", "fault": "inclusion of four cubically stacked layers on (0 0 0 1)", "series": ["The inclusion of four cubically stacked layers on (0 0 0 1) in wurtzite crystals", "Planar faults in wurtzite SiC"], "definition": "The energy is the excess over the perfect crystal, for each unit of the fault's area. The energy is the whole inclusion's, with both its faces. A negative energy means that the faulted crystal lies below the perfect one.", "method": "r²SCAN, with plane waves and PAW, in a periodic cell of 44 atoms with no vacuum, and one fault in its 55 Å. The stacking defines the structure, so none was searched for. The atoms and the cell relaxed along the normal, keeping the threefold symmetry. The plane waves faded out smoothly about a cutoff of 390 eV, with Gaussian smearing of 0.01 eV, and energies are taken to zero width. It was relaxed on 9×9×1 k-points, and its energy is on 15×15×1. The DFT code's search for lower electronic states ran on each final structure, and included magnetic ones. HSE06, PBEsol and LDA repeated it as single points on r²SCAN's structures, at 390, 390 and 390 eV. The structures were scaled by 1.000 for PBEsol and 0.994 for LDA, which brings the pure host to that functional's own volume. HSE06 took the coarser mesh, and its energies add r²SCAN's change from that to the finer one. TASK gave band edges alone. There is no spin–orbit coupling, and no vibration or temperature. Neighbours are listed out to 2.30 Å, or to 1.22 times the nearest one's distance if that is more.", "known_errors": "Against measured intrinsic, I2 and single Shockley faults in 20 semiconductors, the median error was 10% (6 mJ/m²) in r²SCAN, 11% in HSE06, 18% in PBEsol and 29% in LDA. r²SCAN missed by a factor of 1.7 to 4.6 in ZnO, where it was low, and in GaN, InN, BeO, ZnS and ZnSe, where it was high. Other stackings' energies weren't checked. Cells half as long again moved 14 faults' energies by 1.2 mJ/m² (0.5%) on average, and at most by 9 (2.5%).", "fault_energy_mJ_per_m2": {"r2SCAN": -69.9, "HSE06": -46.2, "PBEsol": -43.8, "LDA": -49.0}, "agreement": "The methods agree on the sign. They span 26.1, or 50% of their mean size.", "band_edges": {"about": "These are one-electron levels of the repeated cell, with no exciton. Each shift is from the perfect crystal's edge, aligned by the atoms' potentials midway between faults, and a narrowing over the gap means that the bands overlap. r²SCAN looked for the edges at the crystal's valleys and along lines of the plane's zone, and the other functionals took its best k-points, which are in the cell's first two reciprocal vectors. A share is a level's within 9 Å of a fault's middle, where 32% of the atoms lie. A level that the fault binds weakly or repels depends on the faults' spacing, and on the field that their steps of potential leave between them. A shift away from the gap comes from the repetition, and a lone fault has none. Against 12 measured falls of an exciton's energy at stacking faults, HSE06's narrowing had a median error of 23% (0.03 eV). It was within 15% for six of seven faults in 4H-SiC and 78% too large for the (4,1) fault, and 31 to 52% too small in GaN, ZnO and GaAs. Other boundaries' levels weren't checked. Cells half as long again moved five narrowings by 0.02 eV (14%) on average, and more than doubled 3C-SiC's, which is polar.", "HSE06": {"perfect_gap_eV": 3.16, "narrowing_eV": 0.774, "last_filled_level": {"shift_eV": 0.104, "share_near_a_fault": 0.33, "k_in_the_plane": [0.0, 0.0]}, "first_empty_level": {"shift_eV": -0.67, "share_near_a_fault": 0.99, "k_in_the_plane": [0.5, 0.0]}}, "r2SCAN": {"perfect_gap_eV": 2.659, "narrowing_eV": 0.774, "last_filled_level": {"shift_eV": 0.106, "share_near_a_fault": 0.35, "k_in_the_plane": [0.0, 0.0]}, "first_empty_level": {"shift_eV": -0.668, "share_near_a_fault": 0.98, "k_in_the_plane": [0.5, 0.0]}}, "TASK": {"perfect_gap_eV": 3.053, "narrowing_eV": 0.888, "last_filled_level": {"shift_eV": 0.126, "share_near_a_fault": 0.37, "k_in_the_plane": [0.0, 0.0]}, "first_empty_level": {"shift_eV": -0.761, "share_near_a_fault": 0.99, "k_in_the_plane": [0.5, 0.0]}}, "agreement_on_the_narrowing": "The methods agree on the sign. They span 0.114, or 14% of their mean size."}, "rise_in_an_electron's_potential_energy_across_the_fault_towards_the_cation_face_eV": {"r2SCAN": -0.509, "HSE06": -0.51, "PBEsol": -0.499, "LDA": -0.501}, "at_the_fault_r2SCAN": {"energy_for_each_cell_of_the_plane_meV": -35.7, "area_of_that_cell_ang2": 8.19, "on_the_coarser_mesh_mJ_per_m2": -69.8, "expansion_along_the_normal_ang": -0.031, "before_relaxing_mJ_per_m2": -66.2, "layers_by_cubic_or_hexagonal_stacking": "hhhhhhhhhcccchhhhhhhhh", "nearest_inequivalent_atoms": [{"element": "C", "height_ang": -5.35, "stacking": "hexagonal", "neighbours_ang": "3 Si at 1.882, 1 Si at 1.896", "bader_charge_e": -2.89}, {"element": "Si", "height_ang": -4.72, "stacking": "cubic", "neighbours_ang": "3 C at 1.882, 1 C at 1.892", "bader_charge_e": 2.9}, {"element": "C", "height_ang": -2.83, "stacking": "cubic", "neighbours_ang": "3 Si at 1.882, 1 Si at 1.892", "bader_charge_e": -2.89}, {"element": "Si", "height_ang": -2.21, "stacking": "cubic", "neighbours_ang": "3 C at 1.882, 1 C at 1.892", "bader_charge_e": 2.89}, {"element": "C", "height_ang": -0.31, "stacking": "cubic", "neighbours_ang": "3 Si at 1.882, 1 Si at 1.892", "bader_charge_e": -2.89}, {"element": "Si", "height_ang": 0.31, "stacking": "cubic", "neighbours_ang": "3 C at 1.882, 1 C at 1.892", "bader_charge_e": 2.89}, {"element": "C", "height_ang": 2.2, "stacking": "cubic", "neighbours_ang": "3 Si at 1.882, 1 Si at 1.892", "bader_charge_e": -2.89}, {"element": "Si", "height_ang": 2.83, "stacking": "cubic", "neighbours_ang": "3 C at 1.882, 1 C at 1.892", "bader_charge_e": 2.89}, {"element": "C", "height_ang": 4.72, "stacking": "cubic", "neighbours_ang": "3 Si at 1.884, 1 Si at 1.892", "bader_charge_e": -2.89}, {"element": "Si", "height_ang": 5.35, "stacking": "hexagonal", "neighbours_ang": "3 C at 1.884, 1 C at 1.896", "bader_charge_e": 2.89}]}, "perfect_crystal_r2SCAN": {"space_group": "P6_3mc (186)", "unstrained_cell_to_which_the_indices_refer": {"a_ang": 3.075, "b_ang": 3.075, "c_ang": 5.048, "alpha": 90.0, "beta": 90.0, "gamma": 120.0}, "bulk_modulus_at_fixed_shape_and_sites_GPa": 227, "unstrained_gap_eV": 2.66, "atoms": [{"element": "C", "neighbours_ang": "3 Si at 1.883, 1 Si at 1.897", "bader_charge_e": -2.9}, {"element": "Si", "neighbours_ang": "3 C at 1.883, 1 C at 1.897", "bader_charge_e": 2.9}]}, "structure_r2SCAN": {"space_group": "R3m (160)", "cell_ang": [[3.075, 0.0, 0.0], [1.538, 2.663, 0.0], [-1.538, 0.888, 55.499]], "atoms_ang": ["Si 0.000 0.000 0.017", "C 1.538 2.663 1.913", "Si 1.538 0.888 2.541", "C 1.538 0.888 4.437", "Si 1.538 2.663 5.065", "C 1.538 2.663 6.961", "Si 1.538 0.888 7.590", "C 1.538 0.888 9.485", "Si 1.538 2.663 10.114", "C 1.538 2.663 12.010", "Si 1.538 0.888 12.638", "C 1.538 0.888 14.534", "Si 1.538 2.663 15.162", "C 1.538 2.663 17.058", "Si 1.538 0.888 17.686", "C 1.538 0.888 19.582", "Si 1.538 2.663 20.210", "C 1.538 2.663 22.107", "Si 1.538 0.888 22.729", "C 1.538 0.888 24.621", "Si 3.075 1.776 25.245", "C 3.075 1.776 27.138", "Si 1.538 2.663 27.762", "C 1.538 2.663 29.654", "Si 1.538 0.888 30.278", "C 1.538 0.888 32.170", "Si 0.000 1.776 32.798", "C 0.000 1.776 34.695", "Si 1.538 0.888 35.322", "C 1.538 0.888 37.218", "Si 0.000 1.776 37.847", "C 0.000 1.776 39.742", "Si 1.538 0.888 40.371", "C 1.538 0.888 42.267", "Si 0.000 1.776 42.895", "C 0.000 1.776 44.791", "Si 1.538 0.888 45.419", "C 1.538 0.888 47.315", "Si 0.000 1.776 47.943", "C 0.000 1.776 49.839", "Si 1.538 0.888 50.468", "C 1.538 0.888 52.364", "Si 0.000 1.776 52.992", "C 0.000 1.776 54.888"]}, "run_times": ["r²SCAN relaxation of the perfect crystal, in the DFT code (4 atoms): 8 s on 8 vCPUs (AMD EPYC).", "r²SCAN relaxation of a fault, with single points of it and of the perfect crystal, in the DFT code (44 atoms): 171 s on 16 vCPUs (Intel Xeon 6975P-C).", "HSE06 single points on r²SCAN's structures, in the DFT code (44 atoms): 1,463 s on 16 vCPUs (Intel Xeon).", "PBEsol search for the perfect crystal's volume, in the DFT code (4 atoms): 11 s on 8 vCPUs (Intel Xeon).", "PBEsol single points on r²SCAN's structures, in the DFT code (44 atoms): 65 s on 16 vCPUs (AMD EPYC).", "LDA search for the perfect crystal's volume, in the DFT code (4 atoms): 10 s on 8 vCPUs (Intel Xeon).", "LDA single points on r²SCAN's structures, in the DFT code (44 atoms): 60 s on 16 vCPUs (AMD EPYC).", "TASK single points on r²SCAN's structures, in the DFT code (44 atoms): 217 s on 16 vCPUs (Intel Xeon)."]}